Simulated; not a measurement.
{"formula": "TaNbAl2", "space_group": "P4/mmm", "property": "Bader charges", "method": {"name": "r²SCAN, with Bader's analysis of the density", "program": "our DFT code", "known_error": "In our tests on over 100 crystals, our DFT code's and VASP's mean charges of an element differed by 0.01 e in the median, and by about 0.3 e at most, in perchlorates, where our DFT code's match a calculation with all the electrons."}, "notes": ["A Bader charge is not an oxidation state: in a salt it's usually smaller, and in an alloy it also counts how the atoms share the space.", "Our own script averages the atoms' charges, and gives any maximum of the density on a bond between two like atoms of a non-metal or metalloid to those atoms.", "Electrons between the atoms, as in an electride, count as an atom's unless the density has a maximum there.", "The values leave out spin–orbit coupling."], "values": {"mean_charges_e": {"Ta": -0.36, "Nb": 0.1, "Al": 0.13}, "mean_basin_volumes_Å3": {"Ta": 20.5, "Nb": 17.8, "Al": 14.1}}, "structure": {"cell": {"a": 3.992, "c": 4.173}, "sites": [["Ta", "1a", 0, 0, 0], ["Nb", "1c", 0.5, 0.5, 0], ["Al", "2e", 0, 0.5, 0.5]], "relaxed_in": "r²SCAN", "starting_structure": "a calculated one from the Alexandria database"}, "ground_state": {"method": "r²SCAN", "program": "our DFT code", "energy_above_hull_meV_per_atom": 75, "magnetic_order": "none"}, "run_times": {"this_property": ["Our DFT code, r²SCAN single point with Bader charges (4 atoms, 3,136 k-points): 40 s on 4 vCPUs (Intel Xeon)."]}}